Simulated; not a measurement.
{"formula": "Ca2B2O5", "space_group": "P2_1/c", "property": "band gap", "method": {"name": "HSE06, without phonons or spin–orbit coupling, but for the values that name the coupling", "program": "dft"}, "caution": "The crystal's structure or ground state is in some doubt; see the notes after the results.", "values": {"band_gap_eV": 6.61, "gap_type": "direct", "valence_top_at": "Γ", "conduction_bottom_at": "Γ", "least_direct_gap_eV": 6.61, "band_gap_with_spin_orbit_eV": 6.61}, "structure": {"cell": {"a": 7.188, "b": 5.171, "c": 11.499, "beta": 93.23}, "sites": [["Ca", "4e", 0.119, 0.0621, 0.3673], ["Ca", "4e", 0.3756, 0.6, 0.1656], ["B", "4e", 0.1626, 0.0608, 0.0886], ["B", "4e", 0.3449, 0.5762, 0.4042], ["O", "4e", 0.0914, 0.5824, 0.6747], ["O", "4e", 0.1439, 0.1805, 0.5712], ["O", "4e", 0.2702, 0.5954, 0.5147], ["O", "4e", 0.3546, 0.1473, 0.8441], ["O", "4e", 0.3932, 0.695, 0.857]], "relaxed_in": "r²SCAN", "starting_structure": "a measured one from the Crystallography Open Database"}, "ground_state": {"method": "r²SCAN", "program": "dft", "energy_above_hull_meV_per_atom": 5, "band_gap_eV": 5.48, "magnetic_order": "none"}, "notes_on_the_results": {"notes": ["Spin–orbit coupling doesn't change the gap in r²SCAN on this structure, and so is taken not to change HSE06's.", "The remaining notes are on the crystal's structure and ground state.", "The crystal lies 5 meV per atom above another structure of this formula, a measured one (COD 9017592) in space group P2_1/c too but with its atoms arranged differently."], "on_the_method": {"known_error": "In our tests on 19 crystals other than halides to which it gave over 6 eV, HSE06 missed the measured gap, mostly an edge of absorption, by 0.65 eV on average, and was usually too narrow."}}, "run_times": {"this_property": ["HSE06 single point with band energies (36 atoms, 18 k-points, bands at 7 k-points): 44 s on 16 vCPUs (AMD EPYC).", "r²SCAN+SOC single point with band energies (36 atoms, 24 k-points, with a search for the band edges over many further k-points): 29 s on 16 vCPUs (AMD EPYC).", "Together these used 19 vCPU-minutes.", "Of these, the runs added for a study of the band edges with spin–orbit coupling (methods run: r²SCAN+SOC) used 7.7 vCPU-minutes.", "A calculation may also rest on runs that weren't added for it."]}}